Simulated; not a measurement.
{"formula": "C2H12F6N2Si", "space_group": "C2/c", "property": "Bader charges", "method": {"name": "r²SCAN+rVV10, with Bader's analysis of the density", "program": "our DFT code", "known_error": "In our tests on over 100 crystals, our DFT code's and VASP's mean charges of an element differed by 0.01 e in the median, and by about 0.3 e at most, in perchlorates, where our DFT code's match a calculation with all the electrons."}, "notes": ["Sites are numbered by element in the order of the structure's list, and are given only where an element's atoms differ by 0.05 e or more.", "A Bader charge is not an oxidation state: in a salt it's usually smaller, and in an alloy it also counts how the atoms share the space.", "Our own script averages the atoms' charges, and gives any maximum of the density on a bond between two like atoms of a non-metal or metalloid to those atoms.", "The remaining notes are on the crystal's structure and ground state.", "In a crystal of molecules, the gap in r²SCAN+rVV10 was typically 35 to 45% narrower than by G₀W₀ in our tests."], "structure": {"cell": {"a": 9.648, "b": 9.352, "c": 9.129, "beta": 100.68}, "sites": [["N", "8f", 0.2245, 0.0343, 0.085], ["H", "8f", 0.1161, 0.3845, 0.4294], ["H", "8f", 0.1424, 0.0887, 0.0199], ["H", "8f", 0.1428, 0.4845, 0.0724], ["H", "8f", 0.1822, 0.0282, 0.6575], ["H", "8f", 0.212, 0.3908, 0.854], ["H", "8f", 0.2329, 0.1261, 0.426], ["Si", "4e", 0, 0.7982, 0.25], ["C", "8f", 0.1946, 0.4458, 0.5042], ["F", "4e", 0, 0.6181, 0.25], ["F", "4e", 0, 0.9795, 0.25], ["F", "8f", 0.0049, 0.2001, 0.9366], ["F", "8f", 0.1797, 0.2004, 0.78]], "relaxed_in": "r²SCAN+rVV10", "starting_structure": "a calculated one from the Materials Project"}, "values": {"mean_charges_e": {"N": -1.14, "H": 0.29, "Si": 3.41, "C": 0.3, "F": -0.87}, "charges_of_unlike_sites_e": {"H1": 0.08, "H2": 0.52, "H3": 0.08, "H4": 0.5, "H5": 0.5, "H6": 0.07}, "mean_basin_volumes_Å3": {"N": 13.0, "H": 4.4, "Si": 2.3, "C": 9.2, "F": 15.0}}, "ground_state": {"method": "r²SCAN+rVV10", "program": "our DFT code", "energy_above_hull_meV_per_atom": 51, "magnetic_order": "none"}, "notes_on_the_results": {"notes": ["The basins leave out 7% of the cell, where the density is under 0.001 electrons per bohr³."]}, "run_times": {"this_property": ["Our DFT code, r²SCAN+rVV10 single point with Bader charges (46 atoms, 100 k-points): 22 s on 16 vCPUs (Intel Xeon)."]}}